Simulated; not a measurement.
{"formula": "GeP", "space_group": "R-3m", "property": "plasma frequency and Fermi velocity", "method": {"name": "r²SCAN+rVV10", "program": "The DFT code and BoltzTraP2 26.3.1", "known_error": "In our tests on 28 metals, its plasma frequencies missed the measured ones by 13% in the median and were mostly too high, most of all in the magnets Fe and FeSn, at 1.7 and 2.6 times the measured."}, "notes": ["BoltzTraP2 interpolated the bands from 598 irreducible k-points. The sums over the Fermi surface are at 300 K, without spin–orbit coupling. The plasma frequency is Drude's, unscreened. All electrons are taken to have one mean free path λ, which isn't calculated. Correlations that make electrons heavier are left out."], "caution": "Some of these results are doubtful; see the notes after them.", "values": {"plasma_frequency_eV": 0.74, "rms_fermi_velocity_1e5_m_per_s": 3.7, "resistivity_times_mean_free_path_1e-16_ohm_m2": 344, "lowest_plasma_frequency_eV": 0.61, "highest_plasma_frequency_eV": 0.95, "resistivity_times_mean_free_path_along_best_axis_1e-16_ohm_m2": 231, "resistivity_times_mean_free_path_along_worst_axis_1e-16_ohm_m2": 457}, "structure": {"cell": {"a": 3.626, "c": 23.023}, "sites": [["Ge", "6c", 0, 0, 0.0531], ["P", "6c", 0, 0, 0.2349]], "relaxed_in": "r²SCAN+rVV10", "starting_structure": "a calculated one from the Alexandria database"}, "ground_state": {"method": "r²SCAN+rVV10", "program": "dft", "energy_above_hull_meV_per_atom": 18, "magnetic_order": "none"}, "notes_on_the_results": {"notes": ["The plasma frequency is 0.61 eV in the ab plane and 0.95 along c, with a root mean square of 0.74. On their own k-mesh, these sums have 0.033 states per eV and atom at the Fermi level.", "The resistivity times λ is 457 × 10⁻¹⁶ Ω m² in the ab plane and 231 along c, with a harmonic mean of 344.", "In this method it has few carriers, whose number rests on a slight overlap of the bands, so these figures are only rough.", "The remaining notes are on the crystal's structure and ground state.", "The crystal lies 18 meV per atom above another structure of this formula, a measured one (COD 1562070) in space group C2/m.", "The ground state's bands, in r²SCAN+rVV10, touch or overlap only slightly, and that functional can close a real gap."]}, "run_times": {"this_property": ["r²SCAN+rVV10 single point with band energies, 4 runs (4 atoms, 578 k-points): from 10 s (bands at 111 k-points) to 20 s (bands at 320 k-points) on 4 vCPUs (Intel Xeon), summing to 64 s.", "r²SCAN+rVV10 single point with band energies (4 atoms, 578 k-points, bands at 598 k-points): 9 s on 16 vCPUs (Intel Xeon).", "BoltzTraP2, band interpolation and Boltzmann transport, 3 runs (4 atoms, 2 bands): from 4 s (111 irreducible k-points) to 5 s (598 irreducible k-points) on 4 vCPUs, summing to 13 s.", "Together these used 7.5 vCPU-minutes."]}}